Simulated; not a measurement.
{"formula": "Sr2Ni4GeSb3", "space_group": "P-4m2", "property": "orbital make-up of the electronic states", "method": {"name": "r²SCAN, with Löwdin's projections of the states", "program": "our DFT code", "known_error": "In our tests on 61 crystals, our DFT code and VASP agreed within 0.05 eV on a centre and 1 point on a share nine times in ten, but another choice of orbitals often changes a share by 10 to 60% of itself, and typically moves a centre by 0.1 eV, or by 0.3 for an early metal's d and 0.7 for a metal's p."}, "notes": ["Our DFT code projects the states on free atoms' orbitals, made orthogonal by Löwdin's method, and our own script averages over energy, so counts and shares are approximate.", "A shell's centre is the mean energy of the middle 80% of its filled states, over all its element's atoms, and its marks are the means around their 10% and 90% points. Its count includes its share of the bonds, so a formally empty shell has one too.", "Energies are from the Fermi level, and states are counted down to −12 eV, or −17 for Ge 4s, Ge 4p, Sb 5s and Sb 5p. A shell may have gaps between its marks, so its centre is a mean and needn't be a level. Weight in a distant band can pull a mark far out, and the centre too.", "Densities of states are of both spins, and are converged to about 5%, except beside narrow peaks and in dips. Those at the Fermi level are averaged over about 0.1 eV, so beside a steep edge they take in its tail.", "The rest of the states lies in shells that aren't named, such as most elements' outer s, or in no orbital, as between the atoms. Most metals' empty p shells aren't projected on, so their neighbours' counts and shares take in part of that weight.", "The empty d shell of Sr is projected on for the shares, and not for the counts.", "The d shell of Sr is wide enough to take in part of the neighbours' states, so its weight at the Fermi level can be too high.", "These states are calculated without spin–orbit coupling, which would split Sb 5p."], "structure": {"cell": {"a": 4.4, "c": 10.196}, "sites": [["Sr", "2g", 0, 0.5, 0.25], ["Ni", "1a", 0, 0, 0], ["Ni", "1b", 0.5, 0.5, 0], ["Ni", "2g", 0, 0.5, 0.6176], ["Ge", "1c", 0.5, 0.5, 0.5], ["Sb", "1d", 0, 0, 0.5], ["Sb", "2g", 0, 0.5, 0.872]], "relaxed_in": "r²SCAN", "starting_structure": "a calculated one from the Alexandria database"}, "values": {"filled_shells": {"Ni 3d": {"electrons_per_atom": 9.0, "centre_eV": -1.8, "lower_mark_eV": -3.2, "upper_mark_eV": -0.8}, "Ge 4s": {"electrons_per_atom": 1.6, "centre_eV": -8.44, "lower_mark_eV": -10.9, "upper_mark_eV": -3.2}, "Ge 4p": {"electrons_per_atom": 3.1, "centre_eV": -3.1, "lower_mark_eV": null, "upper_mark_eV": -0.6}, "Sb 5s": {"electrons_per_atom": 1.7, "centre_eV": -9.96, "lower_mark_eV": -11.1, "upper_mark_eV": -5.9}, "Sb 5p": {"electrons_per_atom": 3.9, "centre_eV": -3.46, "lower_mark_eV": -5.4, "upper_mark_eV": -0.9}}, "states_at_the_fermi_level_per_eV_per_atom": 0.54, "mean_states_per_eV_per_atom_in_ranges_from_the_fermi_level": {"−1.5 to 0 eV": 1.04, "−0.3 to 0 eV": 0.64, "0 to 0.3 eV": 0.52, "0 to 1.5 eV": 0.37}, "shares_at_the_fermi_level_percent": {"Ni 3d": 48, "Sb 5p": 23, "Sr 4d": 13, "Ge 4p": 6, "Sb 5s": 2, "Ge 4s": 2, "the rest": 6}, "states_at_the_fermi_level_per_eV_per_atom_of_its_element": {"Sr 4d": 0.36, "Ni 3d": 0.65, "Ge 4s": 0.1, "Ge 4p": 0.3, "Sb 5s": 0.036, "Sb 5p": 0.41}}, "ground_state": {"method": "r²SCAN", "program": "our DFT code", "energy_above_hull_meV_per_atom": 57, "magnetic_order": "none"}, "notes_on_the_results": {"notes": ["Part of Ge 4p lies far down, among the s bands, which pull its lower mark down to −6.9 eV, so that isn't given as a value.", "Within 1.5 eV of the Fermi level the density of states, per eV and atom and averaged over about 0.1 eV, is highest (2.43) at the lower end of that range. Within 1.5 eV of the Fermi level it is lowest (0.24) at the upper end of that range."]}, "run_times": {"this_property": ["Our DFT code, r²SCAN single point with density of states, 2 runs (10 atoms, 256 k-points, 1,575-point k-mesh for the density of states): 40 to 44 s each on 16 vCPUs (AMD EPYC).", "Of these, the runs added for the analysis of the shells (methods run: r²SCAN) used 11 vCPU-minutes.", "Of these, the runs added for the analysis of the Fermi level (methods run: r²SCAN) used 12 vCPU-minutes.", "A calculation may also rest on runs that weren't added for it."]}}